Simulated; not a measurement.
{"property": "binding of a point defect to a dislocation", "host": "AlAs", "host_structure": "zinc-blende", "dislocation": "90° Shockley partial", "burgers_vector": "1/6⟨112⟩, 2.32 Å long", "line": "⟨110⟩", "glide_plane": "{111}", "core": "As core", "form": "glide set, with the double-period reconstruction", "defect": "Fe in place of Al", "series": ["Substitutes for Al, and its vacancy, at the 90° Shockley partial (As core; double period) in AlAs, by defect", "Fe in place of Al at the dislocations of AlAs, by dislocation"], "definition": "The defect's energy in the perfect crystal less that at its best place found at the core, each over the same cell without it, so that a positive value means attraction. The defect is defined by the atoms added and removed, and may take any shape. The main value has the Fermi level at the middle of each method's own gap, and on each side the charge that HSE06 makes stable there, among those found. The cores' own bands keep their filling.", "cell": "A periodic cell of 576 atoms, 16.1 Å long along the line, has two straight dislocations of opposite sign, joined by a ribbon of intrinsic stacking fault. Each lies 20 Å from the nearest other, and the cell was strained to cancel its mean stress, except along the line. The two cores are chemically unlike, and can carry opposite charges, which shifts each one's electrostatic potential. One dislocation takes the defect.", "method": "Plane-wave PAW DFT in our DFT code, at 0 K, with no vibrations or spin–orbit coupling. Every run has a cutoff of 330 eV (the middle of its fade, and below the program's default for many elements), with our DFT code's larger frozen core for As, and Gaussian smearing of 0.01 eV. r²SCAN relaxed the structures, at its own lattice. The values in HSE06 and a dielectric-dependent r²SCAN hybrid (12.1% exact exchange, which is 1/ε∞ in r²SCAN) are single points on those. Each supercell's energy follows our DFT code's search for lower electronic states, magnetic ones included. The reference is a perfect supercell of 576 atoms with the same length along the line. Forces are under 0.02 eV/Å, at the k-point (¼, ¼, ¼). Charged cells have Kumagai and Oba's correction, with r²SCAN's static permittivity (a mean of 10.3), and the two cells are aligned by the potential at the atoms farthest from the cores. A charge counts only where our own test finds its carriers bound to the defect, and not spread through the cell or along a core. A carrier that only a hybrid's own relaxation would trap is missed.", "search": "At the core the learned potential PET-OMat made 65 relaxations, from unlike sites and from random leaps. At each charge of the main search another learned potential relaxed 45 starts. DFT relaxed 23 structures: the lowest of those and some sites picked for their strain or bonding, and at other charges its own lowest and some with a bond opened. The perfect crystal was searched likewise, with 3 in DFT.", "known_errors": "This kind of calculation missed its small check against measurements. In Si, r²SCAN binds neutral O 44% and neutral B 90% more strongly than measured, and neutral Au 53% more weakly, though measurements average over sites. A weaker check of sites, mostly against images of nitride alloys, passed with 9 of 10: in eight cases in GaN, AlN and diamond (four from one experiment) r²SCAN puts the solute on the observed side of the core, as its size alone would, and in GaN it picks the dislocation that gathers more Al, but not the one that gathers more Mg. Binding energies in other hosts, and the charge levels, are unchecked. In 15 repeats, a cell with 1.8 times the atoms changed r²SCAN's binding by 0.025 eV (3%) on average, and by up to 0.08 eV (20%) for a charged dopant in GaAs. In 5, a longer line changed it by 0.016 eV (1%) on average. In 29 random cases, two searches from different seeds, one twice as wide and neither with exchanges of atoms, gave main values within 0.05 eV in 25. For a vacancy and an interstitial in SiC they differed by 0.6 and 0.7 eV (19 and 66%). In 6 cases the energy at some charge differed by over 0.1 eV, so the other charges and the levels are less sure. On 67 bindings in 14 semiconductors, r²SCAN in VASP differed by 0.024 eV (2%) on average, and at most by 0.18 eV (43%), for Cu in InP. That leaves out five in which VASP ended in another spin state, and those in which it gave no value. In 58 tests of r²SCAN, PBEsol and RPBE on small cells, these settings gave forces within 0.5% of those at 600 eV with the default cores.", "doubts": ["A charged defect's binding here includes the electrostatic potential of a charged line, which depends on the distance to the other core, and in a real crystal on its screening."], "charge": {"at_the_core": -1, "in_the_perfect_crystal": -1}, "binding_energy_eV": {"r²SCAN": 0.9, "HSE06": 0.84, "dielectric-dependent r²SCAN hybrid": 0.88}, "agreement": "All find attraction. They span 0.06 eV, or 7% of their mean size.", "by_charge": {"+1": {"r²SCAN at the core": "leaves holes in a band", "r²SCAN in the perfect crystal": "leaves holes in a band"}, "0": {"r²SCAN at the core": "4 As at 2.40–2.41 Å, 5.0 μB", "r²SCAN in the perfect crystal": "4 As at 2.44 Å, 5.0 μB", "binding_eV": {"r²SCAN": 0.03, "HSE06": 0.01}}, "−1": {"r²SCAN at the core": "4 As at 2.46–2.48 Å, 4.0 μB", "r²SCAN in the perfect crystal": "4 As at 2.45 Å, 4.0 μB", "binding_eV": {"r²SCAN": 0.9, "HSE06": 0.84}}, "−2": {"r²SCAN at the core": "4 As at 2.35–2.50 Å, 3.0 μB, but not stable while the clean core is neutral, so the core itself may hold these carriers", "r²SCAN in the perfect crystal": "not calculated"}, "−3": {"r²SCAN at the core": "4 As at 2.40–2.52 Å, 4.0 μB, but not stable while the clean core is neutral, so the core itself may hold these carriers", "r²SCAN in the perfect crystal": "not calculated"}}, "charge_levels": {"about": "Transitions between the charges that count, in eV above the perfect crystal's valence edge, so with no shallow, hydrogen-like ones. HSE06 has only the charges that r²SCAN makes stable in or near its gap, at the core or in the crystal. The core's are given only within the window in which the clean core stays neutral, as judged by the clean array's bands and by opening a bond to trap two carriers. Here it's narrowed by a deeper trap, which separate runs found by relaxing a guest's charged form without the guest.", "r²SCAN": {"crystal's_gap": 1.81, "in_the_perfect_crystal": {"0/−1": 0.98}, "window": [0.78, 0.96], "at_the_core": "none found", "binding_eV_with_the_Fermi_level_at_the_window's_ends": [0.7, 0.88]}, "HSE06": {"crystal's_gap": 2.09, "in_the_perfect_crystal": {"0/−1": 0.82}, "window": [0.77, 1.23], "at_the_core": "none found", "binding_eV_with_the_Fermi_level_at_the_window's_ends": [0.79, 0.85]}}, "by_place": {"about": "r²SCAN's binding at each unlike place that it relaxed, with the charge 0 there and in the perfect crystal. It leaves out 4 where the defect didn't hold that charge or the other dislocation changed, which may be lower.", "columns": ["x from the core's middle (Å)", "y", "the clean site's volume (% over the crystal's)", "nearest atoms", "binding (eV)"], "rows": [[-2.1, -6.2, -3.6, "4 As at 2.40–2.41 Å", 0.03], [-11.3, -9.3, 0.0, "4 As at 2.44 Å", 0.0, "between the dislocations"]]}, "structures_in_r²SCAN": {"about": "Of the main states. Atoms are given in Å from the guest, with z along the line, and at the core y normal to {111}. The crystal's nearest neighbours are 2.46 Å apart. A Löwdin charge depends on its basis, and suits only a comparison of the two places.", "clean_core": {"period_ang": 8.03, "in_8.03_ang_of_line": {"rings_of_3_4_5_or_7_atoms": {"5": 4, "7": 8}, "atoms_without_their_four_usual_neighbours": {"As bonded to 3 Al and 1 As": 4}}, "shortest_and_longest_bonds_ang": {"Al–As": [2.39, 2.56], "As–As": [2.51, 2.51]}, "least_and_greatest_bond_angle_deg": [94, 133]}, "at_the_core": {"ang_from_the_core's_middle": 0.8, "side": "away from the extra half-plane (stretched)", "clean_site's_Voronoi_volume_percent_over_the_crystal's": 2.6, "clean_site's_neighbours": {"As": 4}, "electron's_potential_energy_at_the_clean_site_over_the_far_atoms'_eV": -0.67, "nearest_atoms": "4 As at 2.46–2.48 Å", "ang_off_its_site": 0.11, "host_atoms_that_moved_over_0.3_bonds": 0, "Lowdin_charge_e": 0.97, "moment_added_to_the_cell_muB": 4.0, "guest's_Hirshfeld_moment_muB": 3.37, "charge_correction_eV": 0.07, "atoms": ["Fe 0.00 0.00 0.00", "As 1.33 -1.03 -1.79", "As -2.17 -1.00 -0.63", "As 0.07 -1.07 2.23", "As 0.75 2.32 -0.45", "Al -0.42 3.13 1.54", "Al -3.33 -0.09 1.31", "Al 0.59 -3.47 1.71", "As 3.67 -1.08 -0.84", "As -2.84 2.35 1.45", "Al -0.41 3.17 -2.46", "Al -3.12 -0.08 -2.64", "As -2.22 -1.09 3.25", "Al 1.48 -0.04 3.91", "Al 0.83 -3.44 -2.34", "Al -2.60 -3.40 -0.55", "Al 1.50 -0.03 -4.09", "As 0.87 2.36 3.60"]}, "in_the_perfect_crystal": {"nearest_atoms": "4 As at 2.45 Å", "ang_off_its_site": 0.01, "host_atoms_that_moved_over_0.3_bonds": 0, "Lowdin_charge_e": 0.98, "moment_added_to_the_cell_muB": 4.0, "guest's_Hirshfeld_moment_muB": 3.38, "charge_correction_eV": 0.07, "atoms": ["Fe 0.00 0.00 0.00", "As 1.17 -0.82 1.99", "As -2.31 -0.80 0.00", "As -0.01 2.45 -0.01", "As 1.16 -0.82 -2.00", "Al 0.02 -0.01 3.98", "Al -2.32 -3.24 -0.01", "Al 2.28 3.27 -0.01", "Al 0.02 -0.01 -3.99", "Al -1.15 3.28 1.97", "Al 1.17 -3.25 2.01", "Al -3.48 -0.01 1.98", "Al 3.46 -0.02 2.01", "Al -3.47 -0.01 -1.99", "Al 1.17 -3.25 -2.02", "Al -1.15 3.28 -1.99", "Al 3.46 -0.02 -2.02"]}}, "run_times": ["r²SCAN relaxation of the host alone in the dipole's cell, with a search for lower electronic states, in our DFT code (576 atoms): 30 s on one H100.", "a search of a defect's sites and shapes, with the learned potential PET-OMat, 2 runs (576 atoms): 157 s each on 16 vCPUs (AMD EPYC).", "r²SCAN relaxation of the defect in the dipole's cell, with a search for lower electronic states, in our DFT code, 23 runs (576 atoms): 55 to 123 s each on one H100.", "relaxations with a learned potential, and not DFT, 8 runs (576 atoms): 3 to 16 s each on one shared H100.", "r²SCAN relaxation of the host after the guest has left, in the dipole's cell, with a search for lower electronic states, in our DFT code (576 atoms): 41 s on one H100.", "HSE06 single point of the defect in the dipole's cell, with a search for lower electronic states, in our DFT code, 5 runs (576 atoms): 237 to 473 s each on one H100.", "HSE06 single point of the host alone in the dipole's cell, with a search for lower electronic states, in our DFT code (576 atoms): 49 s on one H100.", "r²SCAN relaxation of carriers that the clean core traps, in the dipole's cell, with a search for lower electronic states, in our DFT code, 2 runs (576 atoms): 32 to 213 s each on one H100.", "HSE06 single point of carriers that the clean core traps, in the dipole's cell, with a search for lower electronic states, in our DFT code (576 atoms): 50 s on one H100.", "dielectric-dependent r²SCAN hybrid single point of the defect in the dipole's cell, with a search for lower electronic states, in our DFT code (576 atoms): 280 s on one H100.", "dielectric-dependent r²SCAN hybrid single point of the host alone in the dipole's cell, with a search for lower electronic states, in our DFT code (576 atoms): 77 s on one H100.", "r²SCAN relaxation of the host alone in the perfect supercell, with a search for lower electronic states, in our DFT code (576 atoms): 24 s on one H100.", "r²SCAN relaxation of the defect in the perfect supercell, with a search for lower electronic states, in our DFT code, 3 runs (576 atoms): 72 to 103 s each on one H100.", "HSE06 single point of the defect in the perfect supercell, with a search for lower electronic states, in our DFT code, 2 runs (576 atoms): 329 to 504 s each on one H100.", "HSE06 single point of the host alone in the perfect supercell, with a search for lower electronic states, in our DFT code (576 atoms): 50 s on one H100.", "dielectric-dependent r²SCAN hybrid single point of the defect in the perfect supercell, with a search for lower electronic states, in our DFT code (576 atoms): 382 s on one H100.", "dielectric-dependent r²SCAN hybrid single point of the host alone in the perfect supercell, with a search for lower electronic states, in our DFT code (576 atoms): 72 s on one H100."]}